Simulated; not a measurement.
{"formula": "Pr2CoPtO6", "space_group": "P2_1/c", "property": "relaxed structure and formation energy", "method": {"name": "r²SCAN+U (U = 2.3 eV on Co)", "program": "our DFT code", "known_error": "On oxides and halides with a U in our tests, it missed measured formation enthalpies by 0.03 eV per atom and volumes by 1% on average. Its competing phases and elements may have used one too. Put on one zero, their energies agreed within 0.13 meV per atom in nine of ten, but about one magnetic run in fifty ended in another state."}, "notes": ["A learned potential took the relaxation's first steps, and DFT finished it. No distortion of lower symmetry was looked for, except any that an order of spins or orbitals brings, so the crystal may be unstable against one.", "The values with spin–orbit coupling rest on a further run, with no atom moved and the spins started along c. All the others leave it out.", "The hull is built from a list of measured and predicted phases of these elements, in the same method. Most of those were relaxed by a learned potential and then loosely by DFT, which in a few left the potential's cell as it was.", "The energies of the metals with a U, and of O₂, F₂ and Cl₂, each have a shift that is fitted to measured formation enthalpies.", "A label such as O1 counts that element's sites, in the structure's order.", "The formation energy is relative to double hcp Pr, Co's fitted energy, fcc Pt and O₂'s fitted energy.", "Our list of phases has no other structure of this formula, so none was compared.", "Pr is calculated as trivalent, with its 4f electrons held in the core, so their moment and levels are left out. Its PAW file is pslibrary's, regenerated with an added f projector that was set by agreement with VASP.", "Holding 4f in the core leaves false steps in formation energy from one lanthanide to the next. In our tests against measurement, and relative to La₂O₃, the sesquioxides in plain r²SCAN are bound too weakly by 0.4 eV for each Pr, 0.25 for Nd and 0.1 for Sm, and too strongly by up to 0.1 for Tb to Er and 0.2 for Tm. Gd's and Lu's, with 4f in the valence, are 0.15 and 0.2 too weak on that scale. The steps are smaller in alloys. The energy above the hull mostly cancels these steps. A frozen 4f shell overstates the lanthanides' contraction. In our r²SCAN tests against measured cells, insulators' volumes were typically 2% too large with Pr or Nd and 1 to 2% too small with Dy to Tm, against 0.5% too large with Y, La or Lu. Pr's filled 4f level can really lie above the anions' bands, and narrow the gap greatly. Pr₂O₃'s measured optical gap is 3.9 eV (quoted by Boust et al., arXiv:2110.00400), while in our test HSE06 gave 5.3 with Pr's 4f shell frozen.", "Its gap is called direct or indirect in the zone of the magnetic cell, which is twice as large as the crystal's primitive cell and folds its bands.", "In our tests on oxides, the gap in r²SCAN with a U missed measured ones by 0.5 eV on average, and was about as often too wide as too narrow.", "Its values with spin–orbit coupling are our DFT code's without it, plus the changes that VASP finds in r²SCAN+U, since our DFT code can't add it with our PAW files that hold 4f electrons in the core.", "r²SCAN+U can choose the wrong magnetic order, or give one to a crystal that really has none."], "caution": "Some of these results are doubtful; see the notes after them.", "structure": {"cell": {"a": 5.492, "b": 5.784, "c": 9.585, "beta": 124.94}, "sites": [["Pr", "4e", 0.2671, 0.0617, 0.7501], ["Co", "2a", 0, 0, 0], ["Pt", "2d", 0.5, 0, 0.5], ["O", "4e", 0.1574, 0.0275, 0.2515], ["O", "4e", 0.2492, 0.6983, 0.0478], ["O", "4e", 0.3561, 0.2073, 0.0502]], "relaxed_in": "r²SCAN+U (U = 2.3 eV on Co)", "before_relaxation": {"source": "a calculated one from the Open Quantum Materials Database", "space_group": "P2_1/c", "cell": {"a": 5.48, "b": 5.769, "c": 9.549, "beta": 125}, "sites": [["Pr", "4e", 0.2677, 0.0626, 0.7501], ["Co", "2a", 0, 0, 0], ["Pt", "2d", 0.5, 0, 0.5], ["O", "4e", 0.1513, 0.0289, 0.2494], ["O", "4e", 0.2475, 0.6993, 0.0495], ["O", "4e", 0.3562, 0.2045, 0.051]]}}, "values": {"formation_energy_eV_per_atom": -2.409, "energy_above_hull_meV_per_atom": 0, "band_gap_eV": 2.25, "gap_is_direct": false, "least_direct_gap_eV": 2.32, "density_g_per_cm3": 8.41, "volume_Å3_per_atom": 12.48, "magnetic_order_without_4f_moments": "antiferromagnetic", "kind_of_order_is_decided_in_this_method": true, "net_moment_without_4f_moments_μB_per_formula_unit": 0.0, "formation_energy_with_spin_orbit_eV_per_atom": -2.407, "band_gap_with_spin_orbit_eV": 2.21, "dimensions_of_bonding": 3, "is_polar": false, "nearest_neighbours_Å": {"Pt–O": 2.03, "Co–O": 2.05, "Pr–O": 2.38}, "neighbours": {"Pr": "8 O at 2.38 to 2.76 Å [1 more O at 3.21 Å]", "Co": "6 O (2 at 2.05 and 4 at 2.10 Å) [CoO₆ octahedron]", "Pt": "6 O (2 at 2.03 and 4 at 2.04 Å) [PtO₆ octahedron]", "O1": "1 Pt at 2.03 Å, 1 Co at 2.05 Å (Pt–O–Co 149°) and 2 Pr at 2.38 and 2.45 Å", "O2": "1 Pt at 2.04 Å, 1 Co at 2.10 Å (Pt–O–Co 149°) and 3 Pr (1 at 2.41, 1 at 2.62 and 1 at 2.75 Å)", "O3": "1 Pt at 2.04 Å, 1 Co at 2.10 Å (Pt–O–Co 149°) and 3 Pr (1 at 2.41, 1 at 2.60 and 1 at 2.76 Å)"}, "shortest_distances_of_other_pairs_Å": {"Pr–Pt": 3.21, "Pr–Co": 3.21, "Pr–Pr": 3.86, "Co–Pt": 3.93}, "lowest_mixture_of_other_formulas": [{"formula": "PrCoO3", "space_group": "Pnma", "share_of_atoms": 0.5, "formation_energy_eV_per_atom": -2.485, "structure_is_from": "the Materials Project"}, {"formula": "PrPt2O4", "space_group": "I4_1/a", "share_of_atoms": 0.263, "formation_energy_eV_per_atom": -1.828, "structure_is_by_analogy": true}, {"formula": "Pr5Pt2O12", "space_group": "C2/m", "share_of_atoms": 0.237, "formation_energy_eV_per_atom": -2.731, "structure_is_from": "Alexandria"}], "energy_above_that_mixture_meV_per_atom": -38}, "notes_on_the_results": {"notes": ["Through its 8 O, Pr shares faces with 1 Co and 1 Pt, edges with 4 Pr, 2 Co and 2 Pt, and corners with 6 Pr, 1 Co and 1 Pt. Through its 6 O, Co shares faces with 2 Pr, edges with 4 Pr, and corners with 2 Pr and 6 Pt. Through its 6 O, Pt shares faces with 2 Pr, edges with 4 Pr, and corners with 2 Pr and 6 Co.", "Occupations of the d shells' natural orbitals, out of 1 for each spin, with U = 2.3 eV on Co: Co, majority 1.00 × 3, 0.98 × 2 and minority 0.98 × 2, 0.13, 0.12, 0.06.", "The electrons with a U may settle in several states, and this is the lowest that a search found in this cell.", "In VASP's r²SCAN+U, the gap with spin–orbit coupling is 2.11 eV, against 2.14 eV without it. VASP's runs for spin–orbit coupling didn't start from its filling of the orbitals, and with a U they may have ended in others."]}, "run_times": {"relaxation_and_ground_state": ["The learned potential PET-OMat, first guess at the structure, which DFT may not use (20 atoms): 7 s on 4 vCPUs (Intel Xeon).", "Our DFT code, r²SCAN+U single point, 8 runs (20 atoms): from 11 s (36 k-points, light settings) to 46 s (40 k-points, spin-polarised, light settings) on 4 vCPUs (AMD EPYC), summing to 3.5 min.", "Our DFT code, r²SCAN+U single point, 12 runs (spin-polarised): from 11 s (40 atoms, 12 k-points, light settings) to 59 s (40 atoms, 80 k-points) on 16 vCPUs (AMD EPYC), summing to 5.5 min.", "Our DFT code, r²SCAN+U search for the lowest filling of the orbitals, 2 runs (spin-polarised, light settings): 46 s (40 atoms, 9 k-points) and 1.8 min (20 atoms, 12 k-points) on 4 vCPUs (AMD EPYC).", "Our DFT code, r²SCAN+U relaxation (20 atoms, 36 k-points, spin-polarised, 6 steps): 20 s on 16 vCPUs (AMD EPYC).", "Our DFT code, r²SCAN+U single point with band energies, 3 runs (40 atoms, 80 k-points, spin-polarised): from 52 s (bands at 10 k-points) to 1.7 min (bands at 62 k-points) on 16 vCPUs (AMD EPYC), summing to 3.6 min."]}}